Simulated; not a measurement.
{"formula": "Co8Zn", "space_group": "I4/mmm", "property": "Bader charges", "method": {"name": "r²SCAN, with Bader's analysis of the density", "program": "our DFT code", "known_error": "In our tests on over 100 crystals, our DFT code's and VASP's mean charges of an element differed by 0.01 e in the median, and by about 0.3 e at most, in perchlorates, where our DFT code's match a calculation with all the electrons."}, "notes": ["A Bader charge is not an oxidation state: in a salt it's usually smaller, and in an alloy it also counts how the atoms share the space.", "Our own script averages the atoms' charges, and gives any maximum of the density on a bond between two like atoms of a non-metal or metalloid to those atoms.", "Electrons between the atoms, as in an electride, count as an atom's unless the density has a maximum there.", "The remaining notes are on the crystal's structure and ground state.", "r²SCAN puts the magnetic metals Cr, Fe and Co too low in energy beside many of their compounds, so one that has been made can seem unstable, most of all where that element is among its competing phases.", "r²SCAN can give a metal moments that are too large, or that the real one lacks, and can choose the wrong order."], "structure": {"cell": {"a": 7.481, "c": 3.556}, "sites": [["Co", "8h", 0.3284, 0.3284, 0], ["Co", "8i", 0.3381, 0, 0], ["Zn", "2a", 0, 0, 0]], "relaxed_in": "r²SCAN", "starting_structure": "a calculated one from the Alexandria database"}, "values": {"mean_charges_e": {"Co": -0.01, "Zn": 0.11}, "mean_basin_volumes_Å3": {"Co": 11.0, "Zn": 11.2}}, "ground_state": {"method": "r²SCAN", "program": "our DFT code", "energy_above_hull_meV_per_atom": 32, "magnetic_order": "ferromagnetic"}, "run_times": {"this_property": ["Our DFT code, r²SCAN single point with Bader charges (9 atoms, 1,029 k-points, spin-polarised): 97 s on 4 vCPUs (AMD EPYC)."]}}